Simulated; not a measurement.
{"formula": "KCeVO5", "space_group": "C2/c", "property": "relaxed structure and formation energy", "method": {"name": "r²SCAN", "program": "dft", "known_error": "On oxides and halides in our tests, it missed measured formation enthalpies by 0.07 eV per atom and volumes by 1% on average. Its competing phases and elements may have used any of our builds. Put on one zero, their energies agreed within 0.13 meV per atom in nine of ten, but about one magnetic run in fifty ended in another state."}, "notes": ["A learned potential took the relaxation's first steps, and DFT finished it. No distortion of lower symmetry was looked for, except any that an order of spins or orbitals brings, so the crystal may be unstable against one.", "The hull is built from a list of measured and predicted phases of these elements, in the same method. Most of those were relaxed by a learned potential and then loosely by DFT, which in a few left the potential's cell as it was.", "In our tests the cohesive energies of 22 transition metals missed by 0.4 eV per atom on average, and a compound carries its elements' errors in proportion.", "A label such as O1 counts that element's sites, in the structure's order.", "The formation energy is relative to bcc K, fcc Ce, bcc V and O₂ molecules.", "Our list of phases has no other structure of this formula, so none was compared.", "In our tests on thirteen oxides of pentavalent V, the gap in r²SCAN was from 13% narrower than the measured one to 30% wider, and more often wider."], "values": {"formation_energy_eV_per_atom": -2.941, "energy_above_hull_meV_per_atom": 42, "cohesive_energy_eV_per_atom": 5.9, "band_gap_eV": 2.31, "gap_is_direct": true, "least_direct_gap_eV": 2.31, "density_g_per_cm3": 3.87, "volume_Å3_per_atom": 16.65, "magnetic_order": "none", "dimensions_of_bonding": 3, "is_polar": false, "nearest_neighbours_Å": {"V–O": 1.71, "Ce–O": 2.1, "K–O": 2.61}, "neighbours": {"K": "7 O at 2.61 to 3.01 Å", "Ce": "6 O (2 at 2.10 and 4 at 2.34 Å) [CeO₆ octahedron, uneven bonds, angles 86 to 94°]", "V": "4 O (2 at 1.71 and 2 at 1.72 Å) [VO₄ tetrahedron]", "O1": "2 Ce at 2.10 Å (141° apart) and 1 K at 2.61 Å", "O2": "1 V at 1.72 Å, 1 Ce at 2.34 Å and 2 K at 2.83 and 3.01 Å", "O3": "1 V at 1.71 Å, 1 Ce at 2.34 Å and 1 K at 2.78 Å"}, "shortest_distances_of_other_pairs_Å": {"K–V": 3.44, "Ce–V": 3.7, "K–Ce": 3.81, "Ce–Ce": 3.95}, "lowest_mixture_of_other_formulas": [{"formula": "KVO3", "space_group": "Pbcm", "share_of_atoms": 0.625, "formation_energy_eV_per_atom": -2.543, "structure_is_from": "the Materials Project"}, {"formula": "CeO2", "space_group": "Fm-3m", "share_of_atoms": 0.375, "formation_energy_eV_per_atom": -3.718, "structure_is_from": "the Materials Project"}], "energy_above_that_mixture_meV_per_atom": 42}, "structure": {"cell": {"a": 7.44, "b": 9.875, "c": 7.909, "beta": 113.51}, "sites": [["K", "4e", 0, 0.335, 0.25], ["Ce", "4a", 0, 0, 0], ["V", "4e", 0, 0.6836, 0.25], ["O", "4e", 0, 0.0705, 0.25], ["O", "8f", 0.0931, 0.2157, 0.6261], ["O", "8f", 0.1776, 0.4203, 0.8967]], "relaxed_in": "r²SCAN", "before_relaxation": {"source": "a calculated one from the Alexandria database", "space_group": "C2/c", "cell": {"a": 7.584, "b": 9.977, "c": 8.02, "beta": 113.82}, "sites": [["K", "4e", 0, 0.3328, 0.25], ["Ce", "4a", 0, 0, 0], ["V", "4e", 0, 0.6827, 0.25], ["O", "4e", 0, 0.0672, 0.25], ["O", "8f", 0.0877, 0.2158, 0.6213], ["O", "8f", 0.1809, 0.4226, 0.8935]]}}, "notes_on_the_results": {"notes": ["Through its 6 O, Ce shares corners with 2 Ce (Ce–O–Ce 141°) and 4 V. Through its 4 O, V shares corners with 4 Ce. That count leaves out K.", "No moments survive from a start with parallel spins.", "The band gap is direct, at the zone-boundary point k = (0, 1, 0). Here k is in the reciprocal axes of the conventional cell."]}, "run_times": {"relaxation_and_ground_state": ["The learned potential PET-OMat, first guess at the structure, which DFT may not use (16 atoms): 8 s on 4 vCPUs (Intel Xeon).", "r²SCAN single point (16 atoms, 36 k-points, spin-polarised): 16 s on 4 vCPUs (Intel Xeon).", "r²SCAN single point (16 atoms, 180 k-points): 11 s on 16 vCPUs (Intel Xeon).", "r²SCAN relaxation (16 atoms, 36 k-points, 6 steps): 15 s on 16 vCPUs (Intel Xeon).", "r²SCAN single point with band energies (16 atoms, 36 k-points, bands at 106 k-points): 11 s on 16 vCPUs (Intel Xeon).", "r²SCAN single point with band energies, 2 runs (16 atoms, 36 k-points): 10 s (bands at 15 k-points) and 19 s (bands at 26 k-points) on 4 vCPUs (Intel Xeon).", "Together these used 13 vCPU-minutes."]}}